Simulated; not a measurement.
{"formula": "K4Pa3NpN8", "space_group": "R-3m", "property": "band gap", "method": {"name": "HSE06, without phonons or spin–orbit coupling", "program": "dft", "known_error": "We have no test on such magnets, and in our tests on four magnetic dioxides of actinides HSE06 missed the measured gap by 0.3 eV on average."}, "notes": ["Whether the gap is direct is left open, since the calculated cell is nearly 4 copies of a smaller one, whose bands it folds together.", "Spin–orbit coupling, which is left out, splits a partly filled f shell, and may change this gap markedly.", "The remaining notes are on the crystal's structure and ground state.", "Few compounds of Pa have been made, so a missing competing phase is likelier than usual.", "A partly filled 5f shell has several states in r²SCAN, and a calculation can end in one that is up to 0.1 eV per atom above the lowest, with another gap and another ranking of the magnetic orders.", "The ground state's moments on neptunium are the spins alone, without the orbital moments that spin–orbit coupling brings. The real moments on neptunium, and their order, may be quite different, or they may vanish.", "r²SCAN puts the filled 5f levels of neptunium too high and the empty ones too low, so the real gap may be much wider than r²SCAN's.", "r²SCAN can choose the wrong magnetic order, or give one to a crystal that really has none."], "caution": "The crystal's structure or ground state is in some doubt; see the notes after the results.", "values": {"band_gap_eV": 2.3, "gap_type": null, "least_direct_gap_eV": null, "band_gap_with_spin_orbit_eV": null}, "structure": {"cell": {"a": 7.167, "c": 19.125}, "sites": [["K", "3a", 0, 0, 0], ["K", "9e", 0.5, 0, 0], ["Pa", "9d", 0.5, 0, 0.5], ["Np", "3b", 0, 0, 0.5], ["N", "6c", 0, 0, 0.2205], ["N", "18h", 0.1653, 0.8347, 0.5535]], "relaxed_in": "r²SCAN", "starting_structure": "a calculated one from the Alexandria database"}, "ground_state": {"method": "r²SCAN", "program": "dft", "energy_above_hull_meV_per_atom": 21, "band_gap_eV": 0.96, "band_gap_with_spin_orbit_eV": 0.78, "magnetic_order": "ferromagnetic", "kind_of_order_is_decided_in_this_method": false}, "notes_on_the_results": {"notes": ["HSE06 with spin–orbit coupling isn't set up here for magnets. The change that the coupling makes in r²SCAN would leave a gap of 2.13 eV, but what it does to this partly filled shell there needn't hold in HSE06.", "The remaining notes are on the crystal's structure and ground state.", "The magnetic order is undecided, since an order that lay near or below parallel spins in rougher runs has no final run on this structure.", "A distortion to a lower symmetry strains the crystal by up to 0.9% and shifts atoms by up to 0.08 Å, which is averaged out in the structure that is given."]}, "run_times": {"this_property": ["HSE06 single point with band energies, 2 runs (16 atoms, 3×3×3 k-mesh, bands at 6 k-points, spin-polarised): 5.5 to 5.8 min each on 16 vCPUs (Intel Xeon).", "PBEsol+U single point, 2 runs (16 atoms, 2×2×2 k-mesh, spin-polarised): 41 to 54 s each on 4 vCPUs (Intel Xeon).", "PBEsol+U search for the lowest filling of the orbitals (16 atoms, 2×2×2 k-mesh, spin-polarised, light settings): 2.7 min on 4 vCPUs (Intel Xeon).", "Together these used 3.3 vCPU-hours."]}}